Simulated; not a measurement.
{"formula": "CuAsO2", "space_group": "P-1", "property": "electric field gradients and quadrupole couplings", "method": {"name": "r²SCAN+rVV10", "program": "dft", "known_error": "In our tests on 74 crystals, 83 quadrupole couplings of various elements lay typically 10% from the measured ones, and within 25% four times in five, though small ones can be far off."}, "notes": ["The gradients are for atoms at rest. Vzz is the tensor's principal value of largest size. A coupling is the size of eQVzz/h, for the isotope's tabulated quadrupole moment Q (Stone, IAEA, INDC(NDS)-0833, 2021). A site's number counts its element's sites in the structure's order.", "The remaining notes are on the crystal's structure and ground state.", "r²SCAN binds monovalent Cu in oxides too weakly against divalent Cu and the metal, by about 0.1 eV for each Cu atom in our test against measurement. So it makes Cu₂O unstable against CuO and Cu, though the real one is stable.", "r²SCAN+rVV10 puts Cu's and Ag's filled d levels too high, so such a compound's gap is typically 0.8 to 1.5 eV too narrow, and can close."], "values": {"sites": {"Cu": {"Vzz_1e21_V_per_m2": -8.39, "asymmetry": 0.17, "Vzz_axis": "towards a neighbouring O", "isotope": "63Cu", "quadrupole_coupling_size_MHz": 44.6, "highest_NQR_line_MHz": 22.4}, "As": {"Vzz_1e21_V_per_m2": -26.0, "asymmetry": 0.61, "isotope": "75As", "quadrupole_coupling_size_MHz": 195, "highest_NQR_line_MHz": 104}, "O1": {"Vzz_1e21_V_per_m2": -10.2, "asymmetry": 0.73, "isotope": "17O", "quadrupole_coupling_size_MHz": 6.32, "highest_NQR_line_MHz": 1.75}, "O2": {"Vzz_1e21_V_per_m2": -9.32, "asymmetry": 0.72, "isotope": "17O", "quadrupole_coupling_size_MHz": 5.77, "highest_NQR_line_MHz": 1.6}}}, "structure": {"cell": {"a": 4.616, "b": 5.132, "c": 5.552, "alpha": 61.77, "beta": 71.4, "gamma": 75.54}, "sites": [["Cu", "2i", 0.0626, 0.2171, 0.0415], ["As", "2i", 0.3737, 0.3203, 0.4176], ["O", "2i", 0.2634, 0.895, 0.6514], ["O", "2i", 0.3969, 0.3174, 0.7387]], "relaxed_in": "r²SCAN+rVV10", "starting_structure": "a calculated one from the Alexandria database"}, "ground_state": {"method": "r²SCAN+rVV10", "program": "dft", "energy_above_hull_meV_per_atom": 117, "magnetic_order": "none"}, "notes_on_the_results": {"notes": ["By Löwdin's projections, Cu's d orbitals hold 9.68 electrons, and dxy + dx²−y² − (dxz + dyz)/2 − dz² is +0.26, with z along the axis of Vzz. These counts move charge from anions to cations, so they compare only between sites with like neighbours, and to about 0.03 electron. A positive imbalance makes Vzz more positive, but uneven p orbitals, which aren't counted, often outweigh it."]}, "run_times": {"this_property": ["r²SCAN+rVV10 single point with electric field gradients (8 atoms, 336 k-points): 11 s on 16 vCPUs (AMD EPYC).", "r²SCAN+rVV10 single point (8 atoms, 336 k-points): 9 s on 16 vCPUs (AMD EPYC).", "Together these used 5.3 vCPU-minutes."]}}